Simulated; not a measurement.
{"formula": "Cu3PtO6", "space_group": "P1", "property": "magnetic ground state among collinear orders", "method": {"name": "r²SCAN+U (U = 3 eV on Cu)", "program": "dft", "known_error": "It can choose the wrong order, or give one to a crystal that really has none, and on three antiferromagnets of divalent Cu in our tests, r²SCAN with a U made the strongest coupling 1.3 to 1.9 times the measured one. Its competing phases and elements may have used any of our builds. Put on one zero, their energies agreed within 0.13 meV per atom in nine of ten, but about one magnetic run in fifty ended in another state."}, "notes": ["The moments are spins alone, and a site's is that within a sphere whose radius is about 0.4 of its atom's shortest bond.", "A label such as Cu2 counts that element's sites, in the structure's order.", "The values with spin–orbit coupling rest on a further run, with no atom moved and the spins started along c. All the others leave it out.", "With a U, an order of the d orbitals can distort a crystal far more than it really does."], "caution": "Some of these results are doubtful; see the notes after them.", "structure": {"cell": {"a": 4.984, "b": 5.082, "c": 5.289, "alpha": 62.71, "beta": 89.05, "gamma": 61.84}, "sites": [["Cu", "1a", 0, 0, 0], ["Cu", "1a", 0.2034, 0.591, 0.6034], ["Cu", "1a", 0.724, 0.5553, 0.1443], ["Pt", "1a", 0.5172, 0.9666, 0.5387], ["O", "1a", 0.1286, 0.0646, 0.3224], ["O", "1a", 0.2856, 0.1154, 0.8015], ["O", "1a", 0.4279, 0.4491, 0.3285], ["O", "1a", 0.591, 0.4959, 0.8108], ["O", "1a", 0.8067, 0.7837, 0.3171], ["O", "1a", 0.9111, 0.7759, 0.8218]], "relaxed_in": "r²SCAN+U (U = 3 eV on Cu)", "starting_structure": "a calculated one from the Alexandria database"}, "values": {"magnetic_order": "antiferromagnetic", "kind_of_order_is_decided_in_this_method": false, "net_moment_μB_per_formula_unit": 0.0, "site_moments_μB": {"Cu2": [0.9, -0.9], "Cu1": [0.73, -0.73], "Cu3": [0.71, -0.71], "Pt": [0.08, -0.08], "O6": [0.11, -0.11], "O4": [0.33, -0.33], "O2": [0.06, -0.06], "O1": [0.32, -0.32], "O3": [0.33, -0.33], "O5": [0.09, -0.09]}, "with_spin_orbit": {"sizes_of_spin_moments_μB": {"Cu": {"from": 0.7, "to": 0.9}, "O": {"from": 0.05, "to": 0.32}}}, "without_it_on_the_same_k_points": {"sizes_of_spin_moments_μB": {"Cu": {"from": 0.71, "to": 0.9}, "O": {"from": 0.06, "to": 0.33}}}, "list_of_orders_from_another_structure_or_filling": [{"order": "spins opposed in none of the Cu–Cu pairs at 2.75 Å, 1/3 at 2.98 Å, 2/3 at 3.43 Å, 1/3 at 3.64 Å and 1/3 at 3.77 Å", "energy_meV_per_magnetic_atom": -6.4}, {"order": "the ground state's order (spins opposed in none of the Cu–Cu pairs at 2.75 Å, 1/3 at 2.98 Å, 1/3 at 3.43 Å, 1/3 at 3.64 Å and 2/3 at 3.77 Å)", "energy_meV_per_magnetic_atom": -2.4}, {"order": "spins opposed in all of the Cu–Cu pairs at 2.75 Å, 1/3 at 2.98 Å, 1/3 at 3.43 Å, 2/3 at 3.64 Å and 2/3 at 3.77 Å", "energy_meV_per_magnetic_atom": -1.6}, {"order": "parallel spins", "energy_meV_per_magnetic_atom": 0}]}, "ground_state": {"method": "r²SCAN+U", "program": "dft", "energy_above_hull_meV_per_atom": 102}, "notes_on_the_results": {"notes": ["By their coarse meshes of k-points, the list's energies can be several meV off.", "The runs in the list of orders had another structure, spin state or filling of the orbitals than the ground state, so their energies don't measure the coupling of its spins.", "The crystal's relaxation began in space group R3 with 10 atoms in the primitive cell, and didn't keep that symmetry.", "The magnetic order is undecided, since the lowest states are too close to rank with confidence. One of them has a net moment of 1.0 μB per formula unit, and the values are for another. Spins are parallel out to 2.95 Å, and opposed in all of the Cu1–Cu3 pairs at 2.98 Å and in none at 3.09 Å.", "This is the lowest state found from 34 collinear starts. The list's distances and energies, per Cu, are from rougher runs with fewer k-points, on the structure to which parallel spins first relaxed. With the two compared states relaxed and with the full k-points, this state lies 19.2 meV per Cu below parallel spins. The order that is lowest in the list ends 3.3 meV per Cu above this one. The list leaves out further states, from +1.2 up.", "This order ends lower than in the list, after a relaxation that strains the crystal by up to 4.9% and shifts atoms by up to 0.11 Å.", "Parallel spins gain 24 meV per Cu by a distortion that changes the crystal's symmetry, to which an opposed order led, and the comparison allows for that.", "The electrons with a U may settle in several states, and this is the lowest that a search found in this cell. The orbitals with a U have less symmetry than the starting structure, and the atoms were free to follow.", "The crystal comes out as a metal with its U, which suits insulators: a U favours moments, and an order of charges or orbitals that would open a gap can be missed.", "Spin–orbit coupling takes the ground state's density of states at the Fermi level from 0.15 to 0.22 per eV per atom."]}}